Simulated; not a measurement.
{"formula": "CaIr2Ge2", "space_group": "I4/mmm", "property": "surface energy and work function", "of": {"face": "(1 0 3)", "termination": "Ir, with Ge at 0.33 Å beneath it as cut"}, "method": {"name": "r²SCAN on a slab", "program": "dft", "known_error": "In our r²SCAN tests, work functions were 0.2 eV too low on average and up to 0.7 (37 faces of 16 crystals), and five elements' mean surface energies within 21% of measurement; compounds' are untested."}, "notes": ["The surface stress is rough: in our test on one face of a metal, it went from 0.8 to 1.9 N/m with the mesh and the thickness.", "The slab is bare and stoichiometric. A learned potential (PET-OMat) chose its cut and starting positions, from which r²SCAN relaxed it. A reconstruction may have been missed, and no other thickness was tried.", "The values leave out spin–orbit coupling."], "structure": {"cell": {"a": 4.16, "c": 10.355}, "sites": [["Ca", "2a", 0, 0, 0], ["Ir", "4d", 0, 0.5, 0.25], ["Ge", "4e", 0, 0, 0.375]], "relaxed_in": "r²SCAN", "starting_structure": "a calculated one from the Materials Project", "slab": {"atoms": 30, "thickness_A": 15.9, "surface_cell": {"a": 4.16, "b": 8.37, "gamma": 104.4}}}, "values": {"surface_energy_J_per_m2": 1.28, "work_function_eV": 4.25, "tensile_surface_stress_averaged_over_directions_N_per_m": -0.3, "outer_atoms_move_out_from_slab_middle_A": {"Ir": -0.35}}, "ground_state": {"method": "r²SCAN", "program": "dft", "energy_above_hull_meV_per_atom": 0, "magnetic_order": "none"}, "notes_on_the_results": {"notes": ["The cut breaks 17.8 Ca–Ir (3.32 Å), 11.9 Ca–Ge (3.21 Å), 5.9 Ir–Ge (2.45 Å), 5.9 Ir–Ir (2.94 Å) and 3.0 Ge–Ge (2.59 Å) bonds per nm², for the two new faces together."]}, "run_times": {"this_property": ["The learned potential PET-OMat, first guess at the structure, which DFT may not use (5 atoms): 8 s on 4 vCPUs (Intel Xeon).", "The learned potential PET-OMat, screening and relaxations of candidate slabs, 3 runs (at most 112 atoms): from 35 s (1 face) to 2.2 min (13 faces) on 16 vCPUs (AMD EPYC), summing to 3.4 min.", "r²SCAN relaxation in a fixed cell (15 atoms, 81 k-points, cell with vacuum, 5 steps): 43 s on 4 vCPUs (Intel Xeon Platinum 8488C).", "r²SCAN relaxation in a fixed cell, 4 runs (cell with vacuum, 5 steps): from 28 s (30 atoms, 49 k-points) to 87 s (40 atoms, 35 k-points) on 16 vCPUs (AMD EPYC), summing to 3.6 min.", "r²SCAN single point, 5 runs: from 27 s (5 atoms, 13×13×13 k-mesh) to 60 s (10 atoms, 1,300 k-points) on 4 vCPUs, summing to 3.9 min.", "r²SCAN single point (30 atoms, 100 k-points, cell with vacuum): 4 s on one H100 GPU.", "r²SCAN single point, 4 runs: from 34 s (20 atoms, 169 k-points, cell with vacuum) to 2.1 min (30 atoms, 91 k-points, cell with vacuum) on 16 vCPUs (AMD EPYC), summing to 5.1 min.", "Together these used 3.6 vCPU-hours and 4 s of an H100.", "These runs were for 5 cuts of its faces together."]}}